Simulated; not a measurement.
{"formula": "TiVO4", "space_group": "C2/m", "property": "refractive index and optical absorption", "method": {"name": "r²SCAN+U by independent particles, moved to HSE06's gap, without excitons, local fields, phonons or spin–orbit coupling", "program": "dft", "known_error": "We have no test on magnets, and in our tests on 54 other crystals with direct gaps over 1.2 eV, it missed the refractive index measured below the gap by 3% on average."}, "notes": ["The onsets share the error of HSE06's gap. In our tests on seven magnetic oxides of Ti or V, HSE06's gap was 0.9 to 2.2 eV wider than the measured one.", "Coordinates of k are in the reciprocal axes of the conventional cell.", "The remaining notes are on the crystal's structure and ground state.", "r²SCAN+U can choose the wrong magnetic order, or give one to a crystal that really has none.", "A U can give moments to a compound with one d electron that really has none, as it does the metal SrVO₃, and VO₂, whose ions really pair."], "caution": "Some of these results are doubtful; see the notes after them.", "values": {"refractive_index_at_long_wavelengths": 2.23, "electronic_permittivity": 4.99, "refractive_index_at_589_nm": 2.34, "refractive_index_at_589_nm_by_polarisation": {"at 26° from a": 2.29, "along b": 2.31, "at 43° from c": 2.41}, "birefringence_at_long_wavelengths": 0.13, "birefringence_at_589_nm": 0.125, "abbe_number": 12, "onset_of_direct_absorption_at_1_per_μm_eV": 2.78, "onset_above_band_gap_eV": 0.08, "onset_of_direct_absorption_at_10_per_μm_eV": 4.92, "direct_absorption_at_589_nm_per_μm": 0, "efficiency_of_an_ideal_solar_cell_0.5_μm_thick_by_direct_absorption_percent": 7.1}, "structure": {"cell": {"a": 12.203, "b": 3.741, "c": 6.449, "beta": 106.91}, "sites": [["Ti", "4i", 0.1006, 0, 0.197], ["V", "4i", 0.1982, 0, 0.7809], ["O", "4i", 0.0576, 0, 0.8724], ["O", "4i", 0.1338, 0, 0.5147], ["O", "4i", 0.2614, 0, 0.1455], ["O", "4i", 0.3594, 0, 0.7855]], "relaxed_in": "r²SCAN+U (U = 1.4 eV on Ti and 1 eV on V)", "starting_structure": "a calculated one from the Alexandria database"}, "ground_state": {"method": "r²SCAN+U", "program": "dft", "energy_above_hull_meV_per_atom": 2, "magnetic_order": "ferromagnetic", "kind_of_order_is_decided_in_this_method": false}, "notes_on_the_results": {"notes": ["Every transition is moved up by 1.50 eV, which makes the least direct gap 2.78 eV, as in HSE06. The band gap in HSE06 is 2.70 eV, and without phonons nothing is absorbed between the two.", "The transition across r²SCAN+U's least direct gap, at a point near k = (0.11, 0.44, 0.11), is forbidden or nearly so: its Kane energy 2|p|²/m is under 0.01 eV. The first transition at that point whose mean Kane energy is 1 eV or more lies 2.83 eV higher.", "Some polarisation reaches 1 per μm at 2.78 eV, and at 2.90 eV all of them do, a spread of 0.12 eV.", "Up to 10 eV, the mean ε₂, smoothed, has peaks of 1.0 at 3.4 eV, 0.91 at 3.9 eV, 7.8 at 6.2 eV and 5.8 at 9.3 eV.", "Sunlight (AM1.5G) offers 4.0 mA/cm² above the band gap of 2.70 eV, of which a film 500 nm thick on a mirror, with no reflection at its front, absorbs 3.2. With only the radiative loss of a perfect absorber with that gap, a film's efficiency would be 7.1%. That is as uncertain as the absorption near the edge.", "The shift exceeds the gap that it corrects, so the strength of the absorption near the edge is uncertain. Where that absorption is strong, the index is uncertain too, even at long wavelengths. In a magnet one shift for all transitions is crude, and those within an ion's own shell, which colour many such crystals, are missing.", "The remaining notes are on the crystal's structure and ground state.", "The magnetic order is undecided, since the lowest states are too close to rank with confidence."]}, "run_times": {"this_property": ["HSE06 single point with band energies (12 atoms, 72 k-points, bands at 5 k-points, spin-polarised): 2.8 min on 16 vCPUs (AMD EPYC).", "r²SCAN+U single point with independent-particle optics, 2 runs (12 atoms, 288 k-points, spin-polarised): 17 s (1 k-point for the optics, 36 empty bands) and 7.4 min (53 empty bands) on 16 vCPUs (AMD EPYC).", "Together these used 2.8 vCPU-hours."]}}